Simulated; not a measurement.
{"formula": "Ca2La6CoRu", "space_group": "Fm-3m", "property": "Mössbauer parameters", "of": {"nucleus": "99Ru"}, "method": {"name": "r²SCAN", "program": "dft", "known_error": "In our tests its isomer shifts missed 11 measured ones by 0.06 mm/s on average, of a range of 1.9."}, "notes": ["The parameters are for atoms at rest. Velocities are for the γ ray of 89.4 keV.", "The hyperfine field rests on the calculated magnetic order, leaves out its orbital and dipolar parts, which can be as large, and isn't given as a value. In our tests on two oxides, with parallel spins, it was 0.9 and 2.9 times the measured one.", "The isomer shift is against Ru metal, from the density at the nucleus by a straight line that is fitted to the measured shifts of 11 sites. Four of those are complex ions, which we calculated in salts of our own choice.", "The remaining notes are on the crystal's structure and ground state.", "r²SCAN puts the magnetic metals Cr, Fe and Co too low in energy beside many of their compounds, so one that has been made can seem unstable, most of all where that element is among its competing phases."], "caution": "The crystal's structure or ground state is in some doubt; see the notes after the results.", "structure": {"cell": {"a": 11.217}, "sites": [["Ca", "8c", 0.25, 0.25, 0.25], ["La", "24e", 0.2476, 0, 0], ["Co", "4a", 0, 0, 0], ["Ru", "4b", 0.5, 0.5, 0.5]], "relaxed_in": "r²SCAN", "starting_structure": "a calculated one from the Alexandria database"}, "values": {"sites": {"Ru": {"isomer_shift_mm_per_s": 0.25, "quadrupole_coupling_mm_per_s": 0, "contact_hyperfine_field_T": null}}}, "ground_state": {"method": "r²SCAN", "program": "dft", "energy_above_hull_meV_per_atom": 66, "magnetic_order": "ferromagnetic"}, "notes_on_the_results": {"notes": ["At Ru the calculation gives a contact hyperfine field of size 4.3 T.", "By Löwdin's projections, Ru's d orbitals hold 7.56 electrons. These counts move charge from anions to cations, so they compare only between sites with like neighbours, and to about 0.03 electron.", "The remaining notes are on the crystal's structure and ground state.", "DFT often gives a metal weak moments that the real one lacks, so this one's may not be real."]}, "run_times": {"this_property": ["r²SCAN single point with electric field gradients, 2 runs (10 atoms, spin-polarised): 28 s (8×8×8 k-mesh) and 53 s (11×11×11 k-mesh) on 16 vCPUs (AMD EPYC).", "r²SCAN single point (10 atoms, 7×7×7 k-mesh, spin-polarised): 74 s on 4 vCPUs (AMD EPYC).", "Together these used 27 vCPU-minutes."]}}